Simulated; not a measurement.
{"formula": "Nb2WO6", "space_group": "P4_2/mnm", "property": "magnetic ground state among collinear orders", "method": {"name": "r²SCAN+U (U = 3 eV on W)", "program": "dft", "known_error": "On oxides and halides with a U in our tests, it told rightly whether a magnet has a net moment or is an antiferromagnet in 158 of 184, missed measured ordered moments by 0.3 μB on average, and gave an order to 10 of 11 that really have none. Its competing phases and elements may have used any of our builds. Put on one zero, their energies agreed within 0.13 meV per atom in nine of ten, but about one magnetic run in fifty ended in another state."}, "notes": ["The moments are spins alone, and a site's is that within a sphere whose radius is about 0.4 of its atom's shortest bond. That holds only a third to three quarters of a 4d or 5d ion's spin.", "The values with spin–orbit coupling rest on a further run, with no atom moved and the spins started along c. All the others leave it out.", "The gap in r²SCAN+U may be too narrow, but a U on Mo or W can also open a gap in a crystal that is really a metal.", "The magnetic orders were compared without spin–orbit coupling, which is strong on W, and can change which is lowest."], "caution": "Some of these results are doubtful; see the notes after them.", "structure": {"cell": {"a": 4.844, "c": 9.114}, "sites": [["Nb", "4e", 0, 0, 0.3378], ["W", "2a", 0, 0, 0], ["O", "4f", 0.2995, 0.2995, 0], ["O", "8j", 0.2928, 0.2928, 0.328]], "relaxed_in": "r²SCAN+U (U = 3 eV on W)", "starting_structure": "a guess, made by putting other elements into another crystal's structure, and relaxing or resizing it with learned potentials"}, "values": {"magnetic_order": "antiferromagnetic", "kind_of_order_is_decided_in_this_method": false, "net_moment_μB_per_formula_unit": 0.0, "site_moments_μB": {"Nb": [0.26, -0.26], "W": [1.3, -1.3]}, "with_spin_orbit": {"sizes_of_spin_moments_μB": {"Nb": 0.26, "W": 1.28}}, "without_it_on_the_same_k_points": {"sizes_of_spin_moments_μB": {"Nb": 0.26, "W": 1.3}}, "list_of_orders_from_another_structure_or_filling": [{"order": "spins opposed in none of the W–W pairs at 4.92 Å and all at 5.60 Å (0.1 μB on Nb)", "energy_meV_per_magnetic_atom": -56}, {"order": "spins opposed in half of the W–W pairs at 4.92 Å and half at 5.60 Å (0.1 μB on Nb)", "energy_meV_per_magnetic_atom": -39}, {"order": "spins opposed in all of the W–W pairs at 4.92 Å and half at 5.60 Å (0.1 μB on Nb)", "energy_meV_per_magnetic_atom": -25}, {"order": "parallel spins (no moment on Nb)", "energy_meV_per_magnetic_atom": 0}, {"order": "spins opposed in all of the Nb–W pairs at 2.84 Å, none of the Nb–Nb pairs at 3.71 Å, all of the Nb–W pairs at 3.81 Å, none of the W–W pairs at 4.92 Å and half at 5.60 Å (0.2 μB on only half of the Nb and 0.4 μB on W)", "energy_meV_per_magnetic_atom": 409}]}, "ground_state": {"method": "r²SCAN+U", "program": "dft", "energy_above_hull_meV_per_atom": 82}, "notes_on_the_results": {"notes": ["As its structure relaxed, its spins took another pattern, or gathered on other atoms, than in any order that was first compared. In most such crystals with a gap, another of our runs found a state with parallel spins that lay nearly as low, or lower. So its lead over parallel spins may not measure their coupling, and the kind of order isn't decided.", "By their coarse meshes of k-points, the list's energies can be several meV off.", "The runs in the list of orders had another structure, spin state or filling of the orbitals than the ground state, so their energies don't measure the coupling of its spins.", "The lowest calculated mixture of competing phases rests on the fitted energy of W, with which that metal's compounds are usually off by 0.1 eV for each of its atoms, and seldom by over 0.3. Alloys and other metal-rich compounds of W are left out in r²SCAN+U, and one of them might lower the mixture.", "Spins are parallel out to 4.84 Å, and opposed in all of the W–W pairs at 5.70 Å and in none at 6.85 Å. The spins form alternating (001) layers, 4.6 Å apart.", "This is the lowest state found from seven collinear starts. The list's distances and energies, per W, are from rougher runs with fewer k-points, on the structure to which parallel spins first relaxed. The order that ends lowest has all of Nb–W at 2.84 Å, all of Nb–Nb at 3.71 Å, none of Nb–W at 3.81 Å, none of W–W at 4.92 Å and all at 5.60 Å opposed. With the two compared states relaxed and with the full k-points, this state lies 225 meV per W below parallel spins. The list leaves out the state without moments, which lies at +675. In the list, the state at +409 is a metal.", "This order ends lower than any in the list, after a relaxation that strains the crystal by up to 3.7% and shifts atoms by up to 0.12 Å.", "Parallel spins gain 53 meV per W when they are relaxed from the opposed order's symmetrised structure, with the net moment held at 6 μB in the primitive cell, instead of the 4.0 that they had reached freely. That shifts atoms by up to 0.13 Å, and the gain includes any tilts or other moves that come with it. The comparison of the orders is with that state.", "The electrons with a U may settle in several states, and this is the lowest that a search found in this cell."]}}